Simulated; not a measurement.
{"step": "Co(Me-amd)2* → Co(CH3NC(CH2)NCH3)(Me-amd)* + H*", "covered_by": "Co*, 9 in the cell, or 6.1 a nm²", "abbreviations": {"Me-amd": "N,N'-dimethylacetamidinate, C4H9N2"}, "face": "CoSi₂(111)", "about": "Part of a network of reactions for the thermal atomic layer deposition of CoSi2 on itself. The slab was cut from the crystal at rev-vdW-DF2's lattice (a = 5.349 Å), and is 10.7 Å thick, with its lowest 50% of atoms held and Si outermost. In rev-vdW-DF2 it had the lowest surface energy of 18 endings of 9 low-index faces that aren't polar, each in its smallest cell, at chemical potentials midway between those of the film's equilibria with its two neighbouring solids. In rev-vdW-DF2's tests of this slab with Cl, CO and an adatom, a finer k-mesh than the energies' moved an energy of adsorption by up to 0.02 eV (1.6%), a wider cell (where the site was the same) by 0.01 eV (1.2%), and more held layers by 0.09 eV (7.5%), where the percentages are of those energies' mean size.", "method": "Plane-wave PAW DFT in our DFT code. rev-vdW-DF2 made the structures and vibrations, from starts that learned potentials proposed, and r²SCAN+rVV10, optB88-vdW and RPBE are single points on those structures. optB88-vdW is close kin to rev-vdW-DF2, so their agreement shows little. RPBE has no dispersion, so it binds large fragments too weakly, to the slab and to each other. A star marks what is adsorbed. Energies are electronic, with no zero-point energy unless they say so. PET-MAD ran with D3 dispersion. The slab is Co48Si96, with its lowest 72 atoms held, in a cell of 1.49 nm² by 30 Å, with a dipole correction. Its k-mesh is 2×2 shifted for structures and 3×3 shifted for energies, which are extrapolated from a Gaussian smearing of 0.2 eV. Each energy had a search for lower electronic states. rev-vdW-DF2's also tested for a magnet, and the other methods have spin only where it found one. But r²SCAN+rVV10, which favours magnets, was tried with spin on this layer in any case. In a bond or a structure the slab's atoms are marked (s) and the layer's (l), and z is from the slab's highest atom under the layer alone. Atoms count as bonded within 1.22 times the sum of their covalent radii plus 0.1 Å, and hollows of different stacking aren't told apart. Wavenumbers are with the slab held still, so by the reduced mass the stretch of a bond to one of its atoms is too low, by up to about half where that atom is much the lighter. The layer is held still too, so the stretch of a heavy atom's bond to one of its light atoms can be several times too low. The layer serves as the surface. Its atoms stay near their places in the lowest arrangement found in which all touch the slab, and none of the slab's moves by over about 1.8 Å. Each energy is taken against that layer alone. Whatever the equation names is added to the whole layer. Whether such a layer would form, or last at a process's temperature, isn't tested here. Each reactant and product is at its lowest found, in a cell of its own with the whole layer.", "the_layer_alone_in_rev-vdW-DF2": {"copies_by_their_bonds": {"Co to 3 Co and 4 Si": 9}}, "search": "The learned potential PET-MAD began 18 scans and 40 guesses with the bonds half made, and refined the lowest. DFT tried 3 of its lowest paths, and a lower one may exist. Moves between sites are taken to be faster than the step.", "known_errors": ["Against 15 barriers of small molecules on Ru, Rh, Ir and NiAl, derived from measurements (three are those of functionals that match molecular beams, one of them RPBE), the mean absolute error was 0.41 eV (46% of the mean size) in rev-vdW-DF2, 0.50 (55%) in r²SCAN+rVV10, 0.35 (39%) in optB88-vdW and 0.16 (18%) in RPBE. On average rev-vdW-DF2 put the 7 from the gas 0.56 eV (77%) too low, the 5 splittings on the surface 0.29 eV (31%) too low and the 3 recombinations 0.28 eV (22%) too high. In rev-vdW-DF2, 29 differences between them of over 0.2 eV (0.87 on average) were 58% off, and 86% had the right sign. So rev-vdW-DF2 missed our pass mark (0.2 eV and 25%, with differences under 50% off and 85% right in sign). RPBE met it. Trends between faces are barely tested. No measured case had a halogen, a precursor or a large ligand, or was on Mo or a silicide.", "In all 26 whole reactions that were checked against tabulated enthalpies (of metal halides, carbonyls and RuO₄), all four methods put the way from the gaseous precursor to the film too far uphill, by a mean 1.6 to 1.9 eV a molecule (47% to 57% of the mean size). Their spread doesn't show this error, and how it's shared among the steps is unknown.", "That check is of clean faces. Among spectators only two values were checked, water's binding among O on Ru and CO's barrier to burning among O on Rh (with 0.44 of a layer, against the measured 0.5), and the mean absolute error was 0.18 eV (20% of the mean size) in rev-vdW-DF2, 0.33 (37%) in r²SCAN+rVV10, 0.18 (21%) in optB88-vdW and 0.27 (30%) in RPBE. These are too few for a pass.", "A lower arrangement may exist. A fragment that is no step's reactant has seldom had such a start.", "Of 161 random states and tops on covered faces, a search twice as long from another seed found one lower by over 0.1 eV for 29 (18%), by 1.12 eV at most, and only a higher one for 25. It found one for 1 of the 2 that had none.", "In 14 random cases with no spin in the narrower cells, VASP's r²SCAN+rVV10 gave the saddles' heights over their two ends within 0.008 eV of this program's on average (1.0% of their mean size), and 0.04 eV at worst."], "outcome": "The top is a saddle that was converged on DFT's forces, with a negative curvature along its mode. DFT relaxations from its two sides gave the structures before and after it. Those could stop at 0.05 eV/Å, so either may be a shelf and no true minimum.", "top_above_the_reactants_eV": {"covered": {"rev-vdW-DF2": 0.63, "r²SCAN+rVV10": 0.78, "optB88-vdW": 0.61, "RPBE": 0.73, "range": "0.17 eV, 25% of their mean size (0.17 eV without RPBE)"}, "clean": {"rev-vdW-DF2": 0.68, "r²SCAN+rVV10": 0.56, "optB88-vdW": 0.81, "RPBE": 1.05}}, "top_above_the_free_molecule_eV": {"covered": {"rev-vdW-DF2": -3.53, "r²SCAN+rVV10": -3.27, "optB88-vdW": -3.53, "RPBE": -0.49, "range": "3.04 eV, 112% of their mean size (0.26 eV without RPBE)", "signs": "agree"}, "clean": {"rev-vdW-DF2": -3.42, "r²SCAN+rVV10": -3.65, "optB88-vdW": -3.28, "RPBE": -0.73}}, "rise_of_the_top_from_the_clean_face_eV": {"rev-vdW-DF2": -0.11, "r²SCAN+rVV10": 0.38, "optB88-vdW": -0.26, "RPBE": 0.25, "range": "0.64 eV, 256% of their mean size (0.64 eV without RPBE)", "signs": "differ"}, "rates": {"about": "By transition-state theory, at kT/h over the highest in free energy of the top and the two sides, with no tunnelling, diffusion or count of equivalent paths. Where two fragments meet, a constant is per site, and is to be multiplied by both coverages. The adsorbate's atoms vibrate harmonically on a rigid slab, with imaginary modes and those under 50 cm⁻¹ raised to that, which understates the entropy of what is loosely bound. They leave out the layer's own vibrations and the entropy of its arrangements. The products apart have no energy here, so no rise to them is counted.", "°C": [200, 300, 400], "forward": {"rev-vdW-DF2_zero_point_change_to_the_top_eV": -0.13, "rev-vdW-DF2_prefactor_over_the_top_at_300_°C_per_s": "1.2e+12", "log10_rate_constant_per_s": {"rev-vdW-DF2": [6.7, 7.6, 8.3], "r²SCAN+rVV10": [5.1, 6.3, 7.2], "optB88-vdW": [6.9, 7.8, 8.5], "RPBE": [5.6, 6.8, 7.6], "range": [1.8, 1.5, 1.3], "range_without_RPBE": [1.8, 1.5, 1.3]}}, "from_the_gas": {"about": "Of an ideal gas that is trapped at every collision, and then either leaves or takes this step, on 15 sites a nm².", "collisions_per_site_and_s_at_10_Pa": [5300.0, 4800.0, 4500.0], "log10_chance_per_collision": {"rev-vdW-DF2": [0.0, 0.0, 0.0], "r²SCAN+rVV10": [0.0, 0.0, 0.0], "optB88-vdW": [0.0, 0.0, 0.0], "RPBE": [-5.9, -6.9, -7.6], "range": [5.9, 6.9, 7.6], "range_without_RPBE": [0.0, 0.0, 0.0]}}}, "in_rev-vdW-DF2": {"apart": {"Co(Me-amd)2*": "Co to 2 Co and 1 Si; N to 1 Co (×3); C to 1 Co"}, "along_the_path": {"before": {"eV_against_the_top_on_the_structures_mesh": -0.54, "parting_C8–H10_Å": 1.11, "bonded": "Co to 2 Co and 1 Si; N to 1 Co (×3); N to 1 Si"}, "top": {"eV_against_the_top_on_the_structures_mesh": 0.0, "parting_C8–H10_Å": 1.73, "bonded": "Co to 2 Co and 1 Si; N to 1 Co (×3); H to 1 Co; N to 1 Si"}, "after": {"eV_against_the_top_on_the_structures_mesh": -0.23, "parting_C8–H10_Å": 2.79, "bonded": "Co to 2 Co and 1 Si; N to 1 Co (×3); H to 1 Co and 1 Si; N to 1 Si"}}, "at_the_top": {"bonds_to_the_slab_Å": {"Co1–Si(s)": [2.47], "Co1–Co(l)": [2.5, 2.51], "N6–Co(l)": [1.98], "H10–Co(l)": [1.57], "N12–Si(s)": [1.94], "N21–Co(l)": [1.97], "N27–Co(l)": [1.98]}, "own_bonds_Å": {"Co1–N6": 1.93, "C2–N6": 1.46, "N6–C7": 1.39, "C7–C8": 1.37, "Co1–N12": 2.02, "C7–N12": 1.41, "N12–C13": 1.46, "Co1–N21": 2.0, "C17–N21": 1.48, "Co1–C22": 2.07, "N21–C22": 1.38, "C22–C23": 1.5, "Co1–N27": 1.93, "C22–N27": 1.37, "N27–C28": 1.48}, "bader_charge_e": -0.75, "bader_charges_e": {"Co1": 0.68, "C2": 0.33, "N6": -1.06, "C7": 0.71, "C8": -0.06, "N12": -1.28, "C13": 0.32, "C17": 0.3, "N21": -1.02, "C22": 0.76, "C23": 0.03, "N27": -1.05, "C28": 0.3}, "work_function_eV": {"the_layer_alone": 4.77, "with_it": 3.35}, "wavenumbers_cm-1": "268i 52 68 77 93 109 145 149 171 182 191 209 229 231 239 246 258 262 282 288 319 334 352 361 367 397 408 435 448 481 513 519 525 574 592 612 764 779 783 850 899 925 991 1000 1027 1079 1081 1086 1089 1099 1100 1124 1134 1136 1159 1221 1282 1292 1329 1355 1377 1390 1391 1394 1400 1414 1417 1420 1424 1428 1435 1441 1444 1452 1455 1571 2895 2908 2915 2920 2948 2960 2970 2980 2985 3009 3013 3031 3045 3051 3051 3086 3171", "structure_Å": "Co1 0.00 0.00 2.00; C2 -2.62 1.38 2.98; H3 -3.26 0.57 2.63; H4 -2.44 1.28 4.06; H5 -3.15 2.33 2.79; N6 -1.36 1.35 2.24; C7 -0.40 2.30 2.56; C8 -0.63 3.54 3.12; H9 -1.57 3.75 3.62; H10 -1.06 4.25 1.60; H11 0.21 4.20 3.34; N12 0.83 1.85 2.03; C13 2.04 2.29 2.71; H14 1.99 2.08 3.79; H15 2.90 1.76 2.27; H16 2.21 3.37 2.55; C17 -2.04 -1.98 3.02; H18 -2.18 -3.04 3.27; H19 -1.97 -1.39 3.95; H20 -2.92 -1.65 2.45; N21 -0.85 -1.80 2.16; C22 0.35 -1.85 2.86; C23 0.46 -2.56 4.18; H24 0.16 -1.93 5.03; H25 -0.20 -3.44 4.17; H26 1.48 -2.91 4.35; N27 1.42 -1.28 2.22; C28 2.63 -1.13 3.04; H29 2.40 -0.84 4.08; H30 3.20 -2.08 3.03; H31 3.27 -0.36 2.59; Si(s) 0.81 1.41 0.14; Co(l) 1.69 -0.78 0.33; Co(l) -1.45 1.11 0.28; Co(l) -1.45 4.99 0.28; Co(l) -1.34 -2.46 0.37"}}, "notes": ["Each method takes the free molecule at its own lowest spin, with 1 unpaired electron in rev-vdW-DF2, but 3 in r²SCAN+rVV10. On the surface they all began from rev-vdW-DF2's spin, so one that favours another may bind it too weakly, by up to several tenths of an eV.", "Co(Me-amd)2* is bound differently on the clean face (Co to 2 Co and 4 Si; N to 1 Si (×2)), so the two faces' values are of unlike states.", "The two faces' tops are bound in unlike ways, so their difference includes a change of path."], "doubts": ["Some of these results are doubtful; see the notes after them."], "notes_on_the_results": {"doubts": ["Co(Me-amd)2* has a moment in r²SCAN+rVV10 that differs from rev-vdW-DF2's by over 2 μB, so that energy may include the slab's own magnetism.", "The top has a moment in r²SCAN+rVV10 that differs from rev-vdW-DF2's by over 2 μB, so that energy may include the slab's own magnetism.", "The top had the program's warning on its electronic state: changed order.", "The layer alone has a moment in r²SCAN+rVV10 that differs from rev-vdW-DF2's by over 2 μB, so that energy may include the slab's own magnetism."]}, "run_times": ["a search for a fragment's layers with the learned potential PET-MAD (179 atoms): 6,278 s on 16 vCPUs (AMD EPYC).", "anneals by molecular dynamics, and relaxations with a learned potential, and not DFT (153 atoms): 101 s on one shared H100.", "relaxations with a learned potential, and not DFT (153 atoms): 1 s on one shared H100.", "rev-vdW-DF2 relaxation of a slab in our DFT code, 5 runs (153 atoms): 152 to 503 s each on 16 vCPUs (AMD EPYC, Intel Xeon).", "rev-vdW-DF2 single point on a slab in our DFT code, with a search for lower electronic states, 3 runs (153 atoms): 82 to 1,539 s each on 16 vCPUs (AMD EPYC, Intel Xeon).", "a search for a fragment's poses with the learned potential PET-MAD (184 atoms): 3,709 s on 16 vCPUs (AMD EPYC).", "a search for a step's saddles with the learned potential PET-MAD (184 atoms): 1,781 s on 16 vCPUs (AMD EPYC).", "rev-vdW-DF2 search for a saddle and its ends in our DFT code, with the learned potential PET-MAD choosing the steps (184 atoms): 4,708 s on 16 vCPUs (Intel Xeon).", "r²SCAN+rVV10 single point on a slab in our DFT code, with a search for lower electronic states, 2 runs (153 to 184 atoms): 297 to 586 s each on 16 vCPUs (AMD EPYC).", "optB88-vdW single point on a slab in our DFT code, with a search for lower electronic states, 2 runs (153 to 184 atoms): 329 to 361 s each on 16 vCPUs (Intel Xeon).", "RPBE single point on a slab in our DFT code, with a search for lower electronic states, 2 runs (153 to 184 atoms): 222 to 279 s each on 16 vCPUs (Intel Xeon).", "r²SCAN+rVV10 single point on a slab in our DFT code, with a search for lower electronic states, 2 runs (153 to 184 atoms): 686 to 6,932 s each on 32 vCPUs (AMD EPYC, Intel Xeon).", "a run of our DFT code that needed more memory (184 atoms): 936 s on 16 vCPUs (AMD EPYC).", "rev-vdW-DF2 single point on a slab in our DFT code, with a search for lower electronic states (184 atoms): 410 s on 32 vCPUs (AMD EPYC).", "rev-vdW-DF2 force constants of an adsorbate by finite differences in our DFT code, 6 runs (184 atoms): 917 to 2,755 s each on 16 vCPUs (AMD EPYC, Intel Xeon)."]}